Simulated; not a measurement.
{"formula": "Mg3Hf2TiN6", "space_group": "C2/m", "property": "Seebeck coefficient against doping and temperature", "of": {"carriers": "holes"}, "method": {"name": "Boltzmann equation at a constant relaxation time, on HSE06's bands with spin–orbit coupling, as our own script fitted them to its levels and r²SCAN's", "program": "The DFT code and BoltzTraP2 26.3.1", "known_error": "In our only tests with gaps over 1 eV in r²SCAN, on three oxides and TiCoSb, whose gaps reach 2.2 eV, it fell short of all 14 measured coefficients, typically by a third."}, "notes": ["BoltzTraP2 interpolated the bands from 543 k-points that symmetry leaves distinct, and misses further points near the edges by about 2 meV.", "Each mass is that of one parabolic band with as many holes and the same conductivity or Seebeck coefficient.", "The values without an axis are for grains of all orientations side by side. In so low a symmetry the axes are the conductivity's principal ones, which are found anew at each doping and temperature.", "While one sign of carrier conducts, the coefficient depends on how the relaxation time changes with energy, and not on its length. The second set of values has scattering in proportion to the density of states, which in doped crystals missed measurements by more, nearly always falling short, and sometimes had the wrong sign.", "Doping only moves the Fermi level in the static crystal's bands, which is crude at 10²¹ per cm³. Phonon drag and polarons are left out, and whether the crystal can be so doped or so heated isn't calculated."], "caution": "Some of these results are doubtful; see the notes after them.", "values": {"net_doping_per_cm3": [1e+18, 1e+19, 1e+20, 1e+21], "seebeck_coefficient_microvolt_per_K": {"300 K": [463, 275, 141, 73], "600 K": [631, 435, 258, 125], "900 K": [718, 520, 329, 162]}, "seebeck_coefficient_with_scattering_by_density_of_states_microvolt_per_K": {"300 K": [370, 182, 45, 44], "600 K": [497, 302, 129, 69], "900 K": [587, 390, 206, 96]}, "seebeck_coefficient_by_axis_microvolt_per_K": {"best conducting": {"300 K": [452, 263, 124, 69], "600 K": [606, 411, 236, 123], "900 K": [700, 503, 314, 158]}, "second": {"300 K": [464, 275, 135, 77], "600 K": [622, 426, 249, 129], "900 K": [716, 518, 328, 170]}, "third": {"300 K": [513, 327, 212, 72], "600 K": [702, 504, 315, 124], "900 K": [748, 550, 353, 155]}}, "conductivity_over_relaxation_time_1e18_per_ohm_m_s": {"300 K": [0.045, 0.44, 3.8, 28], "600 K": [0.035, 0.35, 3.3, 28], "900 K": [0.031, 0.31, 3.0, 28]}, "conductivity_over_relaxation_time_by_axis_1e18_per_ohm_m_s": {"best conducting": {"300 K": [0.069, 0.66, 5.2, 28], "600 K": [0.046, 0.45, 4.0, 30], "900 K": [0.036, 0.36, 3.5, 30]}, "second": {"300 K": [0.053, 0.51, 4.4, 28], "600 K": [0.039, 0.39, 3.6, 29], "900 K": [0.033, 0.33, 3.2, 30]}, "third": {"300 K": [0.014, 0.15, 1.6, 27], "600 K": [0.02, 0.2, 2.2, 26], "900 K": [0.023, 0.23, 2.3, 24]}}, "undoped_seebeck_coefficient_microvolt_per_K": {"900 K": -330}, "undoped_seebeck_coefficient_with_scattering_by_density_of_states_microvolt_per_K": {"900 K": -448}, "undoped_seebeck_coefficient_by_axis_microvolt_per_K": {"best conducting": {"900 K": -395}, "second": {"900 K": -265}, "third": {"900 K": -321}}, "undoped_conductivity_over_relaxation_time_1e18_per_ohm_m_s": {"900 K": 0.0002}, "undoped_conductivity_over_relaxation_time_by_axis_1e18_per_ohm_m_s": {"best conducting": {"900 K": 0.00023}, "second": {"900 K": 0.00021}, "third": {"900 K": 0.00016}}, "undoped_carriers_of_each_sign_per_cm3": {"900 K": 2300000000000000.0}, "fermi_level_below_the_valence_band_top_eV": {"300 K": [-0.07, -0.01, 0.08, 0.23], "600 K": [-0.22, -0.1, 0.03, 0.21], "900 K": [-0.41, -0.23, -0.04, 0.19]}, "conductivity_mass_in_electron_masses": {"300 K": [0.62, 0.64, 0.75, 1.0], "600 K": [0.81, 0.81, 0.86, 1.0], "900 K": [0.91, 0.92, 0.94, 1.0]}, "seebeck_mass_in_electron_masses": {"300 K": [0.79, 0.83, 1.2, 2.5], "600 K": [1.4, 1.5, 1.7, 2.4], "900 K": [1.9, 1.9, 2.0, 2.3]}, "highest_power_factor_over_relaxation_time_1e10_W_per_m_K2_s": {"300 K": 15, "600 K": 44, "900 K": 73}, "doping_at_that_power_factor_per_cm3": {"300 K": 1e+21, "600 K": 1e+21, "900 K": 1e+21}, "seebeck_coefficient_at_that_power_factor_microvolt_per_K": {"300 K": 73, "600 K": 125, "900 K": 162}, "with_a_coefficient_of_at_least_100_microvolt_per_K": {"highest_power_factor_over_relaxation_time_1e10_W_per_m_K2_s": {"300 K": 12}, "doping_at_that_power_factor_per_cm3": {"300 K": 4e+20}, "seebeck_coefficient_at_that_power_factor_microvolt_per_K": {"300 K": 100}}, "gap_of_these_bands_eV": 1.73}, "structure": {"cell": {"a": 13.595, "b": 3.129, "c": 6.229, "beta": 102.96}, "sites": [["Mg", "2a", 0, 0, 0], ["Mg", "4i", 0.3371, 0, 0.6676], ["Hf", "4i", 0.3352, 0, 0.172], ["Ti", "2c", 0, 0, 0.5], ["N", "4i", 0.1592, 0, 0.5844], ["N", "4i", 0.1681, 0, 0.0772], ["N", "4i", 0.498, 0, 0.2674]], "relaxed_in": "r²SCAN", "starting_structure": "a calculated one from the Alexandria database"}, "ground_state": {"method": "r²SCAN", "program": "dft", "energy_above_hull_meV_per_atom": 25, "magnetic_order": "none"}, "notes_on_the_results": {"notes": ["The bands are r²SCAN's, corrected by a fit to HSE06's own levels at 43 k-points. Near the edges the fit misses a point that is left out of it by about 2 meV, on average.", "The bands have a gap of 1.73 eV, against a gap of 1.07 eV in r²SCAN with spin–orbit coupling.", "Within 0.3 eV of their top, the valence bands have maxima at Γ (one valley), at Γ (one valley, 0.07 eV lower) and at Γ (one valley, 0.23 eV lower).", "The undoped values hang on the gap, and the coefficient above all on the assumption that electrons and holes have the same relaxation time. At 900 K they hold only for a perfect crystal, since a real one's defects can outnumber so few carriers. At 900 K the coefficient can be tens of μV/K off, since the sums count no state over 18 kT from the Fermi level. At 300 and 600 K the gap is too wide for the sums to give them.", "The highest power factor is sought among the dopings of 10¹⁷ to 10²¹ per cm³ that give the coefficient the carriers' own sign, and leave the Fermi level within 0.5 eV of the gap. At 300, 600 and 900 K it is still rising at one of those limits. At 300 K its coefficient is under 100 μV/K in size, so the carriers' own conduction of heat would leave a poor thermoelectric.", "The remaining notes are on the crystal's structure and ground state.", "At its size, the gap in r²SCAN is typically 20 to 40% too narrow, by our tests, and can be under half the real one."]}, "run_times": {"this_property": ["r²SCAN+SOC single point with band energies, 9 runs (12 atoms, 80 k-points): from 8 s (bands at 4 k-points) to 28 s (bands at 106 k-points) on 16 vCPUs, summing to 2.6 min.", "Gaussian-process model of a hybrid's correction to the bands, 3 runs: 1 s each on 4 vCPUs (AMD EPYC), summing to 3 s.", "HSE06+SOC single point with band energies, 2 runs (12 atoms, 36 k-points, light settings): 49 s (bands at 12 k-points) and 78 s (bands at 18 k-points) on 16 vCPUs.", "BoltzTraP2, band interpolation and Boltzmann transport (12 atoms, 7 bands, 543 irreducible k-points): 9 s on 4 vCPUs (AMD EPYC).", "BoltzTraP2, band interpolation and search for valleys (12 atoms, 7 bands, 543 irreducible k-points): 9 s on 4 vCPUs (AMD EPYC).", "Together these used 77 vCPU-minutes."]}}